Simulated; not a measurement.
{"material": "P6₃/mmc Sr(0001) on Pnma GeSe(001)", "family": "metals on semiconductors and insulators", "design": {"substrate": "GeSe", "film": "Sr", "fit": 1}, "method": "One abrupt interface between two stoichiometric slabs in vacuum, at 0 K, with the film strained to the substrate. Indices are on the axes of each space group's standard setting. Each crystal was relaxed beforehand in r²SCAN+rVV10 in VASP. The learned potential PET-MAD ranked its faces and endings, and with D3 chose the arrangement, and but for magnetic metals and some other magnets set the film's thinning and inner displacements and each slab's far face, which DFT holds as they are. r²SCAN+rVV10 in our DFT code (PAW, 480 eV, dipole correction) relaxed up to 6 Å on each side of the interface, and the same atoms of each slab alone, for up to three pairs of endings. The values are those of the pair with the highest work of separation less the cost of its two cuts, which is the potential's less what the bare slabs gain in DFT. Band edges are those of the unstrained bulk crystals in HSE06, plus any spin–orbit shift from r²SCAN in VASP, lined up by the atoms' potentials in each slab's middle, and followed to the interface along any field there.", "check_against_measurements": {"summary": "The barriers were compared with published measurements on 249 pairs, whatever face was measured and with a pair's two barriers related by its measured gap, and were 0.45 eV off for electrons and 0.53 for holes (root mean square), with the largest misses on wide gaps. Their differences between two substrates under one metal beat predicting none, though for electrons only narrowly without the gaps of over 5 eV, but those between two metals on one substrate didn't: they were 0.44 eV off against 0.38, though 70% of those measured at 0.2 eV or more had the right sign. The works were compared with those of 62 pairs, mostly from liquid drops on ceramics or glass and then raised by 28% (the median by which the solid metals' calculated surface energies exceed their liquids' measured surface tensions), and were 0.76 J/m² too high on average, most of all on nitrides, SiC and diamond, and their differences were worse than predicting none (1.04 against 0.54 J/m²). The dipole is unchecked. Where two metals' barriers were calculated to differ by 0.65 eV or more, the measured difference was typically a third of that, so a ranking of metals is the calculation's, and may not hold in real contacts. The 25 electron barriers that were calculated at 0.6 eV or less, with 1.5 eV or more for holes, were 0.5 eV too low on average. About a fifth of the library was added after this comparison: most of its magnets, ordered alloys and semimetals, every crystal of over 24 atoms, and those with Pr, Nd or a noble gas. Eleven electron barriers with those metals, seven of them Cr's, were then 0.77 eV off, or 0.43 without Cr on BN, which was 2.2 eV too low. Three more were stopped unfinished.", "properties": {"electron barrier": {"bar": "missed, with an error in a change of substrate of 0.63 eV, against a bar of 0.40 and 1.31 for predicting no change", "least_change_taken_as_resolved": "0.65 eV"}, "hole barrier": {"bar": "missed, with an error in a change of substrate of 0.80 eV, against a bar of 0.40 and 1.71 for predicting no change", "least_change_taken_as_resolved": "0.8 eV"}}, "failed": {"a barrier's change between two metals on one substrate": "an error of 0.44 eV, against a bar of 0.40 and 0.38 for predicting no change", "work of separation": "an error in a change of 1.04 J/m², against a bar of 0.45 and 0.54 for predicting no change"}}, "known_limit": "Against measurements of liquid metals on crystals with a gap, this method's works of separation did worse than predicting no change. They are those of ideal, clean faces, and can be many times the measured ones, above all on diamond, SiC and nitrides.", "warnings": ["Nothing tests how far the two crystals would react in time, or whether this interface could be grown. Other faces, endings or oxygen contents can give very different values."], "caution": "Some of these results are doubtful; see the notes after them.", "substrate": {"formula": "GeSe", "space_group": "Pnma", "lattice_lengths_A": [10.904, 3.785, 4.571], "face": "(001)", "cells_in_the_ending": 1, "outer_planes_before_relaxing": "Ge, Se₂ at 1.8 Å, Ge at 2.3 Å", "on_the_relaxed_bare_face": "each element's outermost atom lies at a depth of 0.0 Å for Ge and 1.3 Å for Se", "hse06_gap_eV": 1.33, "r2scan_rvv10_gap_without_spin_orbit_coupling_eV": 1.04, "spin_orbit_coupling_included": true, "bare_ionisation_energy_eV": 4.86, "bare_electron_affinity_eV": 3.53}, "film": {"formula": "Sr", "space_group": "P6_3/mmc", "lattice_lengths_A": [4.275, 4.275, 7.102], "face": "(0001)", "cells_in_the_ending": 1, "outer_planes_before_relaxing": "Sr, Sr at 3.6 Å", "note": "The lattice lengths are the unstrained crystal's, and the bare levels the strained film's.", "bare_work_function_eV": 2.72}, "fit": "5 cells of Sr(0001) on 2 of GeSe(001), with [1-100] along [010], in 82.6 Å² and 100 atoms; the film is strained by +2.2% and +2.0% in the plane and −0.8% along its normal", "values": {"electron_barrier_eV": 0.75, "hole_barrier_eV": 0.59, "work_of_separation_J_per_m2": 3.43, "shortest_distance_across_A": 2.96, "interface_dipole_eV": -1.55}, "standard_errors": {}, "definitions": {"electron_barrier_eV": "The substrate's conduction edge less the Fermi level.", "hole_barrier_eV": "The Fermi level less the substrate's valence edge.", "work_of_separation_J_per_m2": "The energy to part the interface into two relaxed slabs, with the film still strained.", "shortest_distance_across_A": "The shortest distance between an atom of the substrate and one of the film.", "interface_dipole_eV": "How far joining raises the film's levels against the substrate's, from where a common vacuum level puts them."}, "search": ["the learned potential PET-MAD, with D3's dispersion, relaxed 32 placings, and has a work of separation of 1.33 J/m² for this one", "GeSe ends, before relaxing and in one cell of its face, in Ge, Se₂ at 1.8 Å, Ge at 2.3 Å", "Sr ends, before relaxing and in one cell of its face, in Sr, Sr at 3.6 Å"], "other_endings": [], "bonding": "shortest distance across 2.96 Å (Sr–Se, the film's atom first); contacts within 1.17 times their covalent radii and 0.7 Å of both atoms' shortest: Sr–Se 26.6 per nm² at 2.96–3.51 Å, Sr–Ge 23.0 per nm² at 2.98–3.65 Å", "structure": {"cell_A": [[-7.571, 0.0, 0.0], [-3.785, -10.904, 0.0], [0.0, 0.0, 48.0]], "symbols": "Ge Se Se Ge Ge Se Se Ge Ge Se Se Ge Ge Se Se Ge Ge Se Se Ge Ge Se Se Ge Ge Se Se Ge Ge Se Se Ge Ge Se Se Ge Ge Se Se Ge Ge Se Se Ge Ge Se Se Ge Ge Se Se Ge Ge Se Se Ge Ge Se Se Ge Ge Se Se Ge Ge Se Se Ge Ge Se Se Ge Ge Se Se Ge Ge Se Se Ge Sr Sr Sr Sr Sr Sr Sr Sr Sr Sr Sr Sr Sr Sr Sr Sr Sr Sr Sr Sr", "substrate_atoms": 80, "positions_from_the_learned_potential_A": [[-4.73, -10.39, 6.53], [-6.62, -9.37, 7.89], [-4.73, -1.71, 7.81], [-6.63, -6.8, 8.36], [-6.63, -1.33, 9.49], [-4.73, -7.1, 10.03], [-6.62, -3.82, 10.11], [-4.73, -9.61, 10.68], [-4.73, -4.09, 11.8], [-6.62, -9.29, 12.37], [-4.73, -1.61, 12.47], [-6.62, -6.8, 12.95], [-6.62, -1.34, 14.17], [-4.73, -7.06, 14.65], [-6.62, -3.84, 14.75], [-4.73, -9.56, 15.23], [-4.73, -4.11, 16.46], [-6.62, -9.29, 16.94], [-4.73, -1.61, 17.04], [-6.62, -6.8, 17.52], [-6.62, -1.34, 18.74], [-4.73, -7.06, 19.22], [-6.62, -3.84, 19.33], [-4.73, -9.56, 19.8], [-4.73, -4.11, 21.03], [-6.62, -9.29, 21.51], [-4.73, -1.61, 21.61], [-6.62, -6.8, 22.09], [-6.62, -1.34, 23.31], [-4.73, -7.06, 23.79], [-6.62, -3.87, 23.9], [-4.7, -9.54, 24.38], [-4.7, -4.06, 25.53], [-6.63, -9.32, 26.14], [-4.73, -1.56, 25.99], [-6.64, -6.92, 26.84], [-6.64, -1.29, 27.92], [-4.83, -7.37, 28.71], [-6.62, -3.88, 28.08], [-4.95, -2.92, 29.65], [-8.52, -10.39, 6.53], [-10.41, -9.37, 7.89], [-0.95, -1.71, 7.81], [-2.84, -6.8, 8.36], [-2.84, -1.33, 9.49], [-8.52, -7.1, 10.03], [-2.84, -3.82, 10.11], [-8.52, -9.61, 10.68], [-8.52, -4.09, 11.8], [-10.41, -9.29, 12.37], [-0.95, -1.61, 12.47], [-2.84, -6.8, 12.95], [-2.84, -1.34, 14.17], [-8.52, -7.06, 14.65], [-2.84, -3.84, 14.75], [-8.52, -9.56, 15.23], [-8.52, -4.11, 16.46], [-10.41, -9.29, 16.94], [-0.95, -1.61, 17.04], [-2.84, -6.8, 17.52], [-2.84, -1.34, 18.74], [-8.52, -7.06, 19.22], [-2.84, -3.84, 19.33], [-8.52, -9.56, 19.8], [-8.52, -4.11, 21.03], [-10.41, -9.29, 21.51], [-0.95, -1.61, 21.61], [-2.84, -6.8, 22.09], [-2.84, -1.34, 23.31], [-8.52, -7.06, 23.79], [-2.83, -3.87, 23.83], [-8.55, -9.54, 24.38], [-8.54, -4.06, 25.54], [-10.41, -9.34, 26.19], [-0.95, -1.56, 25.99], [-2.84, -6.98, 26.98], [-2.85, -1.3, 27.55], [-8.44, -7.37, 28.73], [-2.82, -3.68, 28.47], [-8.28, -2.88, 29.67], [-7.89, -7.45, 41.47], [-6.62, -9.64, 38.04], [-7.91, -7.46, 34.42], [-6.63, -9.76, 29.59], [-4.1, -9.63, 41.47], [-6.62, -0.92, 38.04], [-4.19, -9.64, 34.44], [-6.6, -0.74, 31.14], [-7.89, -3.09, 41.47], [-6.62, -5.28, 38.04], [-7.71, -3.13, 34.62], [-6.63, -5.52, 30.69], [-4.1, -0.91, 41.47], [-2.84, -3.1, 38.04], [-4.1, -0.76, 34.63], [-2.84, -3.14, 31.75], [-4.1, -5.27, 41.47], [-2.84, -7.46, 38.04], [-4.09, -5.38, 34.7], [-2.87, -7.38, 30.98]], "relaxed_positions_A": [[-4.73, -10.39, 6.53], [-6.62, -9.37, 7.89], [-4.73, -1.71, 7.81], [-6.63, -6.8, 8.36], [-6.63, -1.33, 9.49], [-4.73, -7.1, 10.03], [-6.62, -3.82, 10.11], [-4.73, -9.61, 10.68], [-4.73, -4.09, 11.8], [-6.62, -9.29, 12.37], [-4.73, -1.61, 12.47], [-6.62, -6.8, 12.95], [-6.62, -1.34, 14.17], [-4.73, -7.06, 14.65], [-6.62, -3.84, 14.75], [-4.73, -9.56, 15.23], [-4.73, -4.11, 16.46], [-6.62, -9.29, 16.94], [-4.73, -1.61, 17.04], [-6.62, -6.8, 17.52], [-6.62, -1.34, 18.74], [-4.73, -7.06, 19.22], [-6.62, -3.84, 19.33], [-4.73, -9.56, 19.8], [-4.73, -4.11, 21.03], [-6.62, -9.29, 21.51], [-4.73, -1.61, 21.61], [-6.62, -6.8, 22.09], [-6.62, -1.34, 23.31], [-4.73, -7.06, 23.79], [-6.69, -3.81, 23.83], [-4.61, -9.47, 24.52], [-4.86, -4.08, 25.58], [-6.47, -9.18, 26.45], [-4.98, -1.47, 26.33], [-7.04, -6.88, 27.26], [-5.52, -1.8, 29.84], [-3.45, -8.09, 29.67], [-7.3, -3.32, 28.97], [-5.35, -2.65, 32.17], [-8.52, -10.39, 6.53], [-10.41, -9.37, 7.89], [-0.95, -1.71, 7.81], [-2.84, -6.8, 8.36], [-2.84, -1.33, 9.49], [-8.52, -7.1, 10.03], [-2.84, -3.82, 10.11], [-8.52, -9.61, 10.68], [-8.52, -4.09, 11.8], [-10.41, -9.29, 12.37], [-0.95, -1.61, 12.47], [-2.84, -6.8, 12.95], [-2.84, -1.34, 14.17], [-8.52, -7.06, 14.65], [-2.84, -3.84, 14.75], [-8.52, -9.56, 15.23], [-8.52, -4.11, 16.46], [-10.41, -9.29, 16.94], [-0.95, -1.61, 17.04], [-2.84, -6.8, 17.52], [-2.84, -1.34, 18.74], [-8.52, -7.06, 19.22], [-2.84, -3.84, 19.33], [-8.52, -9.56, 19.8], [-8.52, -4.11, 21.03], [-10.41, -9.29, 21.51], [-0.95, -1.61, 21.61], [-2.84, -6.8, 22.09], [-2.84, -1.34, 23.31], [-8.52, -7.06, 23.79], [-2.97, -3.84, 23.83], [-8.37, -10.15, 24.83], [-8.62, -3.98, 25.47], [-10.23, -9.1, 26.2], [-1.2, -1.55, 25.92], [-1.7, -6.47, 26.17], [-2.98, -1.64, 27.68], [-7.2, -8.29, 31.58], [-3.04, -4.07, 28.22], [-6.9, -0.64, 31.62], [-7.8, -6.53, 40.86], [-6.54, -8.72, 37.44], [-7.73, -6.42, 33.85], [-4.03, -10.92, 28.28], [-4.01, -8.71, 40.86], [-6.54, 0.0, 37.44], [-4.24, -8.8, 32.46], [-4.49, 1.3, 28.95], [-7.8, -2.17, 40.86], [-6.54, -4.36, 37.44], [-7.77, -2.14, 34.16], [-5.25, -5.57, 29.5], [-4.01, 0.01, 40.86], [-2.75, -2.18, 37.44], [-4.32, 0.19, 33.47], [-2.21, -2.44, 30.72], [-4.01, -4.35, 40.86], [-2.75, -6.54, 37.44], [-3.9, -4.44, 34.04], [-1.3, -6.04, 29.77]], "largest_force_eV_per_A": 0.051}, "notes_on_the_results": {"warnings": ["The joined cell has rearranged, moving an atom of Ge in GeSe by 4.1 Å and an atom of Sr in Sr by 4.0 Å, and another search could end elsewhere.", "The crystals have begun to react or mix, and the values include that. These atoms have lost at least half of their shortest bonds to their own crystal, and are bonded to the other: 4 Ge of GeSe (from Se to Sr) and 3 Se of GeSe (from Ge to Sr).", "The calculated cell of GeSe differs in shape from its measured one by over 5%, so the fit and the strains may not be the real crystal's.", "In the joined cell, through much of the slab of Sr, some distances between neighbours have changed by about 0.6 Å beyond any strain, so it may no longer have the structure that is named."]}, "run_times": ["structure search with the learned potential PET-MAD and D3 (100 atoms): 218 s on 16 vCPUs (AMD EPYC).", "r²SCAN+rVV10 potentials and edges of a bulk crystal in our DFT code (8 atoms): 7 s on 16 vCPUs (AMD EPYC).", "HSE06 band edges of a bulk crystal in our DFT code (8 atoms): 10 s on 16 vCPUs (AMD EPYC).", "r²SCAN+rVV10 relaxation of a slab in our DFT code (100 atoms): 2,417 s on 16 vCPUs (Intel Xeon).", "r²SCAN+rVV10 single point of a slab in our DFT code (100 atoms): 233 s on 60 vCPUs (Intel Xeon).", "r²SCAN+rVV10 relaxation of a slab in our DFT code (80 atoms): 69 s on 16 vCPUs (AMD EPYC).", "r²SCAN+rVV10 single point of a slab in our DFT code (80 atoms): 211 s on 16 vCPUs (AMD EPYC).", "r²SCAN+rVV10 relaxation of a slab in our DFT code (20 atoms): 47 s on 16 vCPUs (Intel Xeon).", "r²SCAN+rVV10 single point of a slab in our DFT code (20 atoms): 146 s on 16 vCPUs (Intel Xeon)."]}